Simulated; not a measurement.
{"formula": "AgBiSe2", "space_group": "R-3m", "property": "point defect", "of": {"defect": "Bi vacancy"}, "method": {"name": "r²SCAN supercell at one k-point, searched from several starting structures in PBEsol, corrected for its size, and set against HSE06's band edges", "program": "VASP 6.6.1, with our DFT code for the band edges and the permittivity, and pydefect 0.10.1 for the correction"}, "notes": ["Charges from +1 to −3 were calculated, in a supercell of 48 atoms whose images lie 10.9 Å apart. There, at one mean-value k-point, away from Γ, VASP relaxed 20 defect structures with PBEsol, and then, with r²SCAN, the best at each charge that the defect held. A relaxation stops, often at its first step in the second functional, once it is predicted to gain under 4 meV more in the first or 8 meV in the second, and that gain is counted. One that runs out of steps may have up to 50 meV left. The size correction (after Kumagai and Oba) uses a static permittivity of 41 to 105 by axis.", "At a charge of −1 or above, the vacancy's holes can bond the anions around it in many ways. So further starting structures brought those anions together, or moved one towards the empty site. The most promising new structures, if any, were also relaxed in r²SCAN, and count where it finds them clearly lower. A still lower one isn't ruled out.", "The remaining notes are on the crystal's structure and ground state.", "A measured crystal that otherwise matches it is reported with a distortion to a lower symmetry, which the calculated one lacks.", "r²SCAN puts Cu's and Ag's filled d levels too high, so such a compound's gap is typically 0.6 to 1.1 eV too narrow, and can close.", "With spin–orbit coupling a gap in r²SCAN is usually too narrow, so it needn't be nearer the real one than the gap without."], "caution": "Some of these results are doubtful; see the notes after them.", "structure": {"cell": {"a": 4.171, "c": 19.801}, "sites": [["Ag", "3a", 0, 0, 0], ["Bi", "3b", 0, 0, 0.5], ["Se", "6c", 0, 0, 0.2538]], "relaxed_in": "r²SCAN", "starting_structure": "a measured one from the Crystallography Open Database"}, "values": {"host_band_gap_eV": 0.72, "stable_charges": [1, -3], "further_charges_may_be_stable": true, "transition_levels": [{"charges": "+1/-3", "above_valence_band_eV": 0.06, "below_conduction_band_eV": 0.67}], "formation_energy_with_fermi_level_at_valence_band_top_eV": {"+1": 1.22, "-3": 1.46}, "formation_energy_with_fermi_level_in_mid_gap_eV": 0.37, "growth_for_these_energies": {"favours_the_defect": "most", "chemical_potentials_from_elements_at_0_K_eV": {"Bi": -1.02}, "in_equilibrium_with": ["solid AgSe₂ (structure by analogy)"]}, "opposite_growth": {"chemical_potentials_from_elements_at_0_K_eV": {"Bi": -0.45}, "in_equilibrium_with": ["elemental Ag", "solid Bi₂Se₃ from the Materials Project"], "adds_to_formation_energy_eV": 0.58}}, "ground_state": {"method": "r²SCAN", "program": "our DFT code", "energy_above_hull_meV_per_atom": 0, "magnetic_order": "none"}, "notes_on_the_results": {"notes": ["Aligned by the mean electrostatic potential, HSE06's valence-band top lies 0.24 eV below r²SCAN's, and its conduction-band bottom level with r²SCAN's, whose gap is 0.48 eV with the supercell's settings. These values leave out spin–orbit coupling, which narrows the ground state's gap by 0.28 eV. Unless it is said below, a deep level stays put while those edges move, so its depth changes by that edge's shift.", "The level (+1/−3) takes more than one electron at once (negative U), and there the charge 0 lies 0.17 eV higher by a hydrogen-like estimate, −1 lies 0.11 eV higher by a hydrogen-like estimate and −2 lies 0.05 eV higher by a hydrogen-like estimate.", "At a charge of −3, its 6 nearest Se (at first 2.96 Å away) move about 0.1 Å outwards. At a charge of +1, one Se atom nearby moves 2.7 Å, into the empty site, and then has 2 Se at 2.39 to 2.44 Å.", "At a charge of −1 it or the atoms near it can rearrange, but the best such structure that was found misses being stable by 0.38 eV where it comes nearest: one Se atom nearby moves 1.1 Å towards the site, and then has 1 Se at 2.45 Å, 1 Ag at 2.85 Å and 1 Bi at 2.94 Å, while one other Se atom moves 0.9 Å towards the site.", "With the Fermi level less than 0.24 eV below the conduction-band bottom its energy is below zero, so it would form until it had pushed the Fermi level back.", "The level (+1/−3) lies so near the valence-band top that the charge +1 may not be stable. Only the nearest neighbours are listed, so longer bonds may be left out.", "The remaining notes are on the crystal's structure and ground state.", "The crystal's relaxation began in space group P-3m1 with 12 atoms in the primitive cell, and ended within 0.03 Å of the higher symmetry of space group R-3m.", "Learned potentials relaxed some other structures of this formula and put them higher, and DFT didn't calculate them, so one may still be lower."], "on_the_method": {"known_error": "This sort of defect wasn't checked systematically, but donors' levels deeper than 0.1 eV were 0.4 eV from measured ones on average, and anion vacancies' 0.6 eV; formation energies were 0.5 eV off for Schottky and Frenkel pairs, nearly all in halides, and a like calculation of neutral oxygen vacancies was 0.8 eV off."}}, "run_times": {"this_property": ["Our DFT code, HSE06 single point with band energies (4 atoms, 196 k-points, bands at 7 k-points): 80 s on 16 vCPUs (AMD EPYC).", "Our DFT code, HSE06 single point (4 atoms, 196 k-points): 23 s on 16 vCPUs (AMD EPYC).", "Our DFT code, r²SCAN single point with band energies (4 atoms, 196 k-points, bands at 4 k-points): 7 s on 4 vCPUs (AMD EPYC).", "Our DFT code, r²SCAN DFPT Γ-point phonons, permittivity and Born charges with their ground state (4 atoms, 256 k-points, 1,372-point k-mesh for the density and further k-points of its own for the field's response): 53 s on 16 vCPUs (AMD EPYC).", "pydefect, finite-size charge corrections, 22 runs: 2 to 3 s each on 4 vCPUs, summing to 53 s.", "Its runs, timed or not, include those on the perfect crystal, and any on an element, but not those behind its hull of competing phases."]}}